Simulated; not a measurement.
{"formula": "Ag2CuBr4", "space_group": "I-42m", "property": "magnetic ground state among collinear orders", "method": {"name": "r²SCAN+rVV10", "program": "dft", "known_error": "On insulators without a U in our tests, it told rightly whether a magnet has a net moment or is an antiferromagnet in 124 of 135, missed measured ordered moments by 0.4 μB on average, and gave an order to 9 of 22 that really have none. Its competing phases and elements may have used any of our builds. Put on one zero, their energies agreed within 0.13 meV per atom in nine of ten, but about one magnetic run in fifty ended in another state."}, "notes": ["The moments are spins alone, and a site's is that within a sphere whose radius is about 0.4 of its atom's shortest bond.", "r²SCAN binds monovalent Cu in halides too weakly against divalent Cu and the metal, by 0.3 to 0.5 eV for each Cu atom in our tests against measurement. So it makes the real CuCl, CuBr and CuI unstable, and halides with less Cu too stable.", "Without a U, the gap in r²SCAN+rVV10 of a compound with moments on an open d shell can be several times too narrow."], "caution": "Some of these results are doubtful; see the notes after them.", "values": {"magnetic_order": "antiferromagnetic", "kind_of_order_is_decided_in_this_method": true, "net_moment_μB_per_formula_unit": 0.0, "site_moments_μB": {"Cu": [0.48, -0.48], "Br": [0.07, -0.07]}, "list_of_orders": [{"order": "the ground state's order (spins opposed in half of the Cu–Cu pairs at 6.25 Å and all at 6.77 Å)", "energy_meV_per_magnetic_atom": -2.1}, {"order": "spins opposed in half of the Cu–Cu pairs at 6.25 Å and half at 6.77 Å", "energy_meV_per_magnetic_atom": -1.5}, {"order": "parallel spins", "energy_meV_per_magnetic_atom": 0}, {"order": "spins opposed in all of the Cu–Cu pairs at 6.25 Å and none at 6.77 Å", "energy_meV_per_magnetic_atom": 1.8}]}, "structure": {"cell": {"a": 6.77, "c": 8.035}, "sites": [["Ag", "4d", 0, 0.5, 0.25], ["Cu", "2a", 0, 0, 0], ["Br", "8i", 0.2383, 0.2383, 0.0901]], "relaxed_in": "r²SCAN+rVV10", "starting_structure": "a calculated one from the Alexandria database"}, "ground_state": {"method": "r²SCAN+rVV10", "program": "dft", "energy_above_hull_meV_per_atom": 49}, "notes_on_the_results": {"notes": ["By their coarse meshes of k-points, the list's energies can be several meV off.", "The crystal's relaxation moved far from the starting structure.", "Spins are opposed in half of the Cu–Cu pairs at 6.25 Å and in all at 6.77 Å. The spins form alternating (110) layers, 4.8 Å apart. With its spins parallel, the net moment is 1.00 μB per formula unit, which counts the spin outside the spheres too.", "This is the lowest state found from eight collinear starts. The list's distances and energies, per Cu, are from rougher runs with fewer k-points, on the structure relaxed from parallel spins. With the full k-points, and relaxed only where that promised a gain, this state lies 2.0 meV per Cu below parallel spins. Relaxing this order promised next to no gain, so its structure is the one to which the parallel start relaxed. The list leaves out the state without moments, which lies at +203."]}}